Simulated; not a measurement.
{"formula": "Tl3Br7F", "space_group": "Cm", "property": "magnetic ground state among collinear orders", "method": {"name": "r²SCAN+rVV10", "program": "dft", "known_error": "On oxides and halides that come out as metals without a U in our tests, it told rightly whether a magnet has a net moment or is an antiferromagnet in 25 of 44, and gave moments to 32 of 38 that have no magnetic order. Its competing phases and elements may have used any of our builds. Put on one zero, their energies agreed within 0.13 meV per atom in nine of ten, but about one magnetic run in fifty ended in another state."}, "notes": ["The moments are spins alone, and a site's is that within a sphere whose radius is about 0.4 of its atom's shortest bond.", "A label such as Tl1 counts that element's sites, in the structure's order.", "The values with spin–orbit coupling rest on a further run, with no atom moved and the spins started along c. All the others leave it out.", "The polarisation is averaged over about 0.1 eV.", "Without a U, r²SCAN+rVV10 can turn an insulating oxide or halide with moments into a metal.", "r²SCAN+rVV10 can give a metal moments that are too large, or that the real one lacks, and can choose the wrong order."], "caution": "Some of these results are doubtful; see the notes after them.", "structure": {"cell": {"a": 12.485, "b": 7.851, "c": 8.898, "beta": 129.22}, "sites": [["Tl", "2a", 0, 0, 0], ["Tl", "4b", 0.2384, 0.2543, 0.518], ["Br", "2a", 0.0296, 0, 0.3689], ["Br", "2a", 0.4396, 0, 0.6773], ["Br", "2a", 0.5351, 0, 0.352], ["Br", "4b", 0.2208, 0.2605, 0.2018], ["Br", "4b", 0.2771, 0.2507, 0.8505], ["F", "2a", 0.8779, 0, 0.6412]], "relaxed_in": "r²SCAN+rVV10", "starting_structure": "a calculated one from the Alexandria database"}, "values": {"magnetic_order": "ferromagnetic", "kind_of_order_is_decided_in_this_method": false, "net_moment_μB_per_formula_unit": 0.87, "magnetisation_T": 0.03, "site_moments_μB": {"Tl1": 0.17, "Br1": 0.04, "Br4": 0.11, "Br5": 0.09, "F": 0.03}, "with_spin_orbit": {"sizes_of_spin_moments_μB": {"Tl": {"from": 0.0, "to": 0.17}}, "net_spin_moment_μB_per_formula_unit": 0.9}, "without_it_on_the_same_k_points": {"sizes_of_spin_moments_μB": {"Tl": {"from": 0.0, "to": 0.17}}, "net_spin_moment_μB_per_formula_unit": 0.9}, "list_of_orders": [{"order": "no moments", "energy_meV_per_magnetic_atom": 0}, {"order": "parallel spins", "energy_meV_per_magnetic_atom": 0.9}]}, "ground_state": {"method": "r²SCAN+rVV10", "program": "dft", "energy_above_hull_meV_per_atom": 79}, "notes_on_the_results": {"notes": ["By their coarse meshes of k-points, the list's energies can be several meV off.", "The magnetic order is undecided, since the lowest states are too close to rank with confidence. One of them has no moments, and the values are for another.", "This is the lowest state found from nine collinear starts. The list's distances and energies, per magnetic atom, are from rougher runs with fewer k-points, on the structure relaxed from parallel spins. With the two compared states relaxed and with the full k-points, the best other state lies 1.9 meV per magnetic atom higher. The atoms that count as magnetic here are 1/3 of the Tl and 4/7 of the Br.", "The ground state's Fermi level lies about 0.6 eV above a gap of about 0.4 eV, with 1 electron between them for every 11 atoms. The majority spin has a gap of 0.62 eV, with the Fermi level within 0.05 eV of its lower edge.", "By the formula's charges, its Tl has a partly filled s shell, so in the real crystal those ions may split into two valences, and have no moments. In our tests the lowest forms of BaBiO₃, SrBiO₃ and BiO₂ had two Bi sites and no moments."]}}